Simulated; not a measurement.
{"series": "The residual resistivity of Ni2Al3 (D513) with Ni on sites of Al", "what_changes": "their number", "about": "These values are gathered from the members' own records, and the series may have further members that aren't given here. A pair of members is compared in the methods that have both. The methods disagree on it if two put it in opposite orders, each by more than any stated margin, and it's otherwise too close to tell if one is within that margin. Signs are counted likewise. A percentage is null where the mean size is within the margin. Agreement between methods doesn't show that they're right.", "quantities": [{"quantity": "the residual resistivity, in µΩ·cm", "methods_and_checks": ["The Kubo–Greenwood formula on plane-wave DFT in VASP, with our own extrapolation from an added scattering rate η to none, in three random supercells of about 200 sites, with their atoms at rest after relaxations by a learned potential and then PBEsol. The cells' scatter leaves a value unsure by several per cent or more, in all the methods alike, so close members' order is unsure. We didn't calculate whether a crystal would hold so much disorder. We compared about 680 of our results with about 3 defects for each 100 sites, in PBEsol, with the dilute limit by another method and program, which they needn't match exactly. In hosts with ample carriers, about 530 defects with no spin gave a median of 0.99 times that limit, with four fifths between 0.78 and 1.22 times, and all between 0.3 and 2.5. Another 70 weak scatterers, whose limit is under 5 µΩ·cm, gave 0.8 to 2.3 times, and 34 that were run with spin 0.2 to 1.9. In semimetals and other hosts with few carriers, 46 gave 0.1 to 3.3 times. That leaves out the cases that we call unresolved and ten whose guests lay in another place, and no larger amount was compared. The functionals share these errors, so their spread is no bound on them. This method narrowly passed its lab check on crystals. r²SCAN (or PBEsol, for three with moments) was off by a factor of 1.32 on average, where our limit for passing is 1.35, against the measured residual resistivities of 21 crystals with 2 to 26% of vacancies or solutes. It gave 0.6 to 1.3 times the measured value, but 3.5 times for one nitride whose perfect crystal is unstable. It put in the right order all ten pairs that differ only in amount, and whose measured values differ by over 20%. None had interstitials or exchanged atoms, and none was of NiAl, TiN, Ru, Mo, Rh or Ir."], "members": [{"member": "3.0 for each 100 of all its sites, which is 5% of its Al sites", "note": "In r²SCAN, PBEsol and LDA the cells differ so much that the value is over 15% unsure.", "r²SCAN": 41.7, "PBEsol": 37.8, "LDA": 36.8}, {"member": "6.0 for each 100 of all its sites, which is 10% of its Al sites", "r²SCAN": 57.2, "PBEsol": 52.8, "LDA": 51.6}, {"member": "12.0 for each 100 of all its sites, which is 20% of its Al sites", "r²SCAN": 70.3, "PBEsol": 65.0, "LDA": 63.6}], "agreement": {"margin": 2.0, "all methods": {"on_each_member's_sign": {"agree": 3, "disagree": 0}, "on_each_pair's_order": {"agree": 3, "disagree": 0}}, "PBEsol against r²SCAN": {"on_each_member's_sign": {"agree": 3, "disagree": 0}, "on_each_pair's_order": {"agree": 3, "disagree": 0}, "mean_difference": -4.53, "mean_absolute_difference_as_percent_of_the_mean_size": 8.0, "mean_absolute_difference_in_changes_between_members_as_percent_of_their_mean_size": 4.9}, "LDA against r²SCAN": {"on_each_member's_sign": {"agree": 3, "disagree": 0}, "on_each_pair's_order": {"agree": 3, "disagree": 0}, "mean_difference": -5.73, "mean_absolute_difference_as_percent_of_the_mean_size": 10.2, "mean_absolute_difference_in_changes_between_members_as_percent_of_their_mean_size": 6.3}}}]}